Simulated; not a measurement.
{"formula": "MgSe0.622S0.378", "space_group": "F-43m", "property": "random alloy", "of": {"alloy": "MgSe1-xSx", "x": 0.378}, "method": {"name": "r²SCAN+rVV10 on a special quasirandom cell of 90 atoms, at 0 K and without the entropy of mixing; the gap is HSE06's without spin–orbit coupling, self-consistent on one k-point, plus what a dense mesh adds in the end members, and with degenerate band edges averaged", "program": "The DFT code, and icet 4.0 for the arrangement", "known_error": "In our tests on 14 alloys of tetrahedral semiconductors, the gap (with spin–orbit coupling, where that was calculated) was on average 0.2 eV narrower than the measured one (mostly at low temperature); outside the nitrides the bowing was on average 0.1 eV off, and usually too small; and six alloys' interaction parameters lay on average 0.03 eV from those fitted to phase diagrams, usually above."}, "notes": ["The distances are means over each shared site's 4 nearest atoms.", "The formation energy is relative to hcp Mg, orthorhombic S₈ and trigonal Se."], "values": {"band_gap_eV": 3.85, "band_gap_with_spin_orbit_eV": 3.75, "gap_type": "direct", "valence_top_at": "Γ", "conduction_bottom_at": "Γ", "bowing_at_this_x_eV": 0.68, "end_members_gaps_in_this_structure_eV": {"MgSe": 3.67, "MgS": 4.57}, "mixing_energy_meV_per_atom": 5.2, "interaction_parameter_eV_per_shared_site": 0.044, "formation_energy_eV_per_atom": -1.517, "density_g_per_cm3": 2.88, "volume_Å3_per_atom": 24.64, "volume_above_vegards_law_percent": -0.1, "mean_nearest_neighbour_distances_Å": {"Mg–Se": 2.56, "Mg–S": 2.46}}, "structure": {"cell": {"a": 5.82}, "sites": [["Mg", "4a", 0, 0, 0], [{"Se": 0.622, "S": 0.378}, "4c", 0.25, 0.25, 0.25]], "relaxed_in": "r²SCAN+rVV10", "starting_structure": "one between the relaxed MgSe and MgS, both begun in the structure of MgSe, which is a calculated one from the Open Quantum Materials Database"}, "ground_state": {"method": "r²SCAN+rVV10", "program": "dft", "energy_above_hull_meV_per_atom": 42}, "notes_on_the_results": {"notes": ["The gap with spin–orbit coupling is HSE06's, less the 0.10 eV that the coupling takes from r²SCAN+rVV10's gap in this cell.", "Among measured and predicted phases the hull is of MgSe (Fm-3m) and MgS (Fm-3m), and lies 37 meV per atom below the end members in this structure, from which the mixing energy is taken.", "The structure is the supercell's average, in MgSe's symmetry, and the atoms lie up to 0.17 Å from its sites. A learned potential took the relaxation's first steps, and DFT finished it."]}, "run_times": {"this_property": ["r²SCAN+rVV10 single point, 2 runs (2 atoms): 4 s (6×6×6 k-mesh, spin-polarised) and 6 s (9×9×9 k-mesh) on 4 vCPUs (Intel Xeon).", "r²SCAN+rVV10 relaxation (2 atoms, 6×6×6 k-mesh, 4 steps): 7 s on 4 vCPUs (Intel Xeon).", "r²SCAN+rVV10 single point with band energies, 2 runs (2 atoms, 6×6×6 k-mesh): 3 s (bands at 2 k-points) and 4 s (bands at 45 k-points) on 4 vCPUs (AMD EPYC).", "The learned potential PET-MAD, first guess at the structure, which DFT may not use (2 atoms): 14 s on 4 vCPUs (AMD EPYC).", "r²SCAN+rVV10 single point, 4 runs (2 atoms): from 4 s (6×6×6 k-mesh, spin-polarised) to 10 s (360 k-points) on 4 vCPUs (AMD EPYC), summing to 28 s.", "r²SCAN+rVV10 relaxation (2 atoms, 6×6×6 k-mesh, 4 steps): 6 s on 4 vCPUs (AMD EPYC).", "r²SCAN+rVV10 relaxation (90 atoms, 2×2×2 k-mesh, 3 steps): 72 s on 16 vCPUs (AMD EPYC).", "r²SCAN+rVV10 single point with band energies, 4 runs (2 atoms): from 4 s (6×6×6 k-mesh, bands at 9 k-points) to 6 s (45 k-points, bands at 3 k-points) on 4 vCPUs (AMD EPYC), summing to 20 s.", "r²SCAN+rVV10 single point with band energies (90 atoms, 1 k-point, bands at 1 k-point): 20 s on 16 vCPUs (AMD EPYC).", "The learned potential PET-MAD, relaxations of the shaken end members, with the choice of their supercell (90 atoms): 65 s on 4 vCPUs (AMD EPYC).", "HSE06 single point with band energies, 4 runs (2 atoms, bands at 3 k-points): from 5 s (5×5×5 k-mesh) to 9 s (45 k-points) on 16 vCPUs, summing to 27 s.", "icet and the learned potential PET-MAD, search for a special quasirandom structure, and its relaxation to start DFT from (90 atoms): 57 s on 4 vCPUs (AMD EPYC).", "r²SCAN+rVV10+SOC single point with band energies, 2 runs (2 atoms, 45 k-points, bands at 3 k-points): 6 to 9 s each on 4 vCPUs (AMD EPYC).", "r²SCAN+rVV10+SOC single point with band energies (90 atoms, 1 k-point, bands at 1 k-point): 2.1 min on 16 vCPUs (AMD EPYC).", "HSE06 single point with unfolded bands (90 atoms, 1 k-point, bands at 1 k-point): 7.3 min on 32 vCPUs (AMD EPYC).", "Together these used 5.2 vCPU-hours.", "Its runs, timed or not, include those on its pure end members."]}}